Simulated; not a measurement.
{"formula": "ZrCu3", "space_group": "Fm-3m", "property": "Bader charges", "method": {"name": "r²SCAN, with Bader's analysis of the density", "program": "our DFT code", "known_error": "In our tests on over 100 crystals, our DFT code's and VASP's mean charges of an element differed by 0.01 e in the median, and by about 0.3 e at most, in perchlorates, where our DFT code's match a calculation with all the electrons."}, "notes": ["Sites are numbered by element in the order of the structure's list, and are given only where an element's atoms differ by 0.05 e or more.", "A Bader charge is not an oxidation state: in a salt it's usually smaller, and in an alloy it also counts how the atoms share the space.", "Our own script averages the atoms' charges, and gives any maximum of the density on a bond between two like atoms of a non-metal or metalloid to those atoms.", "Electrons between the atoms, as in an electride, count as an atom's unless the density has a maximum there."], "caution": "The crystal's structure or ground state is in some doubt; see the notes after the results.", "structure": {"cell": {"a": 6.101}, "sites": [["Zr", "4a", 0, 0, 0], ["Cu", "4b", 0.5, 0.5, 0.5], ["Cu", "8c", 0.25, 0.25, 0.25]], "relaxed_in": "r²SCAN", "starting_structure": "a calculated one from the Alexandria database"}, "values": {"mean_charges_e": {"Zr": 1.57, "Cu": -0.52}, "charges_of_unlike_sites_e": {"Cu1": -0.35, "Cu2": -0.61}, "mean_basin_volumes_Å3": {"Zr": 13.3, "Cu": 14.5}}, "ground_state": {"method": "r²SCAN", "program": "our DFT code", "energy_above_hull_meV_per_atom": 88, "magnetic_order": "none"}, "notes_on_the_results": {"notes": ["The remaining notes are on the crystal's structure and ground state.", "Another structure of this formula, one built by analogy in space group Pmmn, lies 43 meV per atom below the crystal."]}, "run_times": {"this_property": ["Our DFT code, r²SCAN single point with Bader charges (4 atoms, 16×16×16 k-mesh): 13 s on 4 vCPUs (Intel Xeon)."]}}